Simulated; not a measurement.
{"formula": "Ta3Ru5", "space_group": "Cmmm", "property": "relaxed structure and formation energy", "method": {"name": "r²SCAN", "program": "dft", "known_error": "On alloys and other crystals with few anions or none in our tests, it missed measured formation enthalpies by 0.05 eV per atom and volumes by 1.5% on average. Its competing phases and elements may have used one too. Put on one zero, their energies agreed within 0.13 meV per atom in nine of ten, but about one magnetic run in fifty ended in another state."}, "notes": ["A learned potential took the relaxation's first steps, and DFT finished it. No distortion of lower symmetry was looked for, except any that an order of spins or orbitals brings, so the crystal may be unstable against one.", "The values with spin–orbit coupling rest on a further run, with no atom moved. All the others leave it out.", "The hull is built from a list of measured and predicted phases of these elements, in the same method. Most of those were relaxed by a learned potential and then loosely by DFT, which in a few left the potential's cell as it was.", "In our tests the cohesive energies of 22 transition metals missed by 0.4 eV per atom on average, and a compound carries its elements' errors in proportion.", "The states at the Fermi level are averaged over about 0.1 eV.", "A label such as Ta1 counts that element's sites, in the structure's order.", "The formation energy is relative to bcc Ta and hcp Ru."], "values": {"formation_energy_eV_per_atom": -0.362, "energy_above_hull_meV_per_atom": 39, "cohesive_energy_eV_per_atom": 7.28, "band_gap_eV": 0.0, "states_at_fermi_level_per_eV_per_atom": 0.57, "unenhanced_sommerfeld_coefficient_mJ_per_K2_per_mol_of_atoms": 1.35, "density_g_per_cm3": 14.34, "volume_Å3_per_atom": 15.18, "magnetic_order": "none", "formation_energy_with_spin_orbit_eV_per_atom": -0.368, "band_gap_with_spin_orbit_eV": 0.0, "states_at_fermi_level_with_spin_orbit_per_eV_per_atom": 0.58, "dimensions_of_bonding": 3, "is_polar": false, "nearest_neighbours_Å": {"Ta–Ru": 2.58, "Ru–Ru": 2.71}, "neighbours": {"Ta1": "8 Ru (4 at 2.58 and 4 at 2.71 Å) and 4 Ta at 3.17 Å", "Ta2": "10 Ru at 2.65 to 2.83 Å and 2 Ta at 3.17 Å", "Ru1": "8 Ru (4 at 2.71 and 4 at 2.88 Å) and 4 Ta at 2.73 Å [cuboctahedron]", "Ru2": "6 Ta (2 at 2.71 and 4 at 2.74 Å) and 6 Ru (2 at 2.71 and 4 at 2.95 Å) [cuboctahedron]", "Ru3": "6 Ta (2 at 2.58, 2 at 2.65 and 2 at 2.83 Å) and 7 Ru (2 at 2.88, 4 at 2.95 and 1 at 3.04 Å)"}, "lowest_mixture_of_other_formulas": [{"formula": "TaRu2", "space_group": "Pnma", "share_of_atoms": 0.562, "formation_energy_eV_per_atom": -0.316, "structure_is_from": "Alexandria"}, {"formula": "Ta3Ru4", "space_group": "Pnma", "share_of_atoms": 0.438, "formation_energy_eV_per_atom": -0.403, "structure_is_by_analogy": true}], "energy_above_that_mixture_meV_per_atom": -8}, "structure": {"cell": {"a": 6.996, "b": 8.306, "c": 4.179}, "sites": [["Ta", "2a", 0, 0, 0], ["Ta", "4j", 0, 0.2877, 0.5], ["Ru", "2b", 0.5, 0, 0], ["Ru", "4e", 0.25, 0.25, 0], ["Ru", "4h", 0.217, 0, 0.5]], "relaxed_in": "r²SCAN", "before_relaxation": {"source": "a calculated one from the Alexandria database", "space_group": "Cmmm", "cell": {"a": 7.078, "b": 8.353, "c": 4.192}, "sites": [["Ta", "2a", 0, 0, 0], ["Ta", "4j", 0, 0.2874, 0.5], ["Ru", "2b", 0.5, 0, 0], ["Ru", "4e", 0.25, 0.25, 0], ["Ru", "4h", 0.2181, 0, 0.5]]}}, "notes_on_the_results": {"notes": ["The crystal lies 39 meV per atom above another structure of this formula, one built by analogy with a form of Ta₂Ru₅Ge, in space group Pbam. That structure has a formation energy of −0.401 eV per atom and 15.2 Å³ per atom, and is listed with 16 atoms in its primitive cell. On its own mesh of k-points, that structure's gap is zero in r²SCAN.", "The relaxed crystal is itself among the listed phases, one from Alexandria.", "No lower state came from starting with parallel or opposed spins."]}, "run_times": {"relaxation_and_ground_state": ["The learned potential PET-MAD, first guess at the structure, which DFT may not use (8 atoms): 14 s on 4 vCPUs (AMD EPYC).", "r²SCAN single point, 8 runs (8 atoms): from 7 s (288 k-points, light settings) to 15 s (720 k-points) on 4 vCPUs (AMD EPYC), summing to 89 s.", "r²SCAN single point, 4 runs (16 atoms, spin-polarised, light settings): from 14 s (5×5×5 k-mesh) to 16 s (160 k-points) on 16 vCPUs, summing to 58 s.", "r²SCAN relaxation, 2 runs (8 atoms): 10 s (336 k-points, 7 steps) and 11 s (720 k-points, 5 steps) on 16 vCPUs (AMD EPYC).", "r²SCAN single point with band energies (8 atoms, 360 k-points, bands at 283 k-points): 9 s on 16 vCPUs (AMD EPYC).", "r²SCAN single point with density of states (8 atoms, 216 k-points, 1,728-point k-mesh for the density of states): 6 s on 16 vCPUs (AMD EPYC).", "r²SCAN+SOC single point with density of states (8 atoms, 216 k-points, 1,728-point k-mesh for the density of states): 22 s on 16 vCPUs (AMD EPYC).", "Together these used 38 vCPU-minutes."]}}